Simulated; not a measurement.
{"film": "Ir", "face": "Ir(100)", "precursor": "Ir(EtCp)(cod)", "co_reactants": ["CH3OH"], "abbreviations": {"EtCpH": "1-ethylcyclopentadiene, C7H10", "EtCp": "ethylcyclopentadienyl, C7H9", "cod": "1,5-cyclooctadiene, C8H12"}, "about": "A calculated cycle of thermal atomic layer deposition (ALD), in growth on one face of the film itself, so it says nothing of nucleation on another material. Its values are calculated, and use a measurement only where they say so. The precursor and the process may never have been tried, and volatility wasn't calculated. * marks an adsorbed species, (g) a gas and (s) a solid. Formulas show which atoms are joined, and no multiple bonds.", "caveat": "In rev-vdW-DF2's tests of this slab with Cl, CO and an adatom, a finer k-mesh than the energies' moved an energy of adsorption by up to 0.009 eV (0.5%), a wider cell (where the site was the same) by 0.02 eV (0.9%), and more held layers by 0.06 eV (3.3%), where the percentages are of those energies' mean size. This face is as it was cut. A real clean Ir(100) takes on a denser, nearly hexagonal top layer, which many adsorbates undo, and which wasn't calculated.", "series": ["Thermal ALD on Ir(100) with CH3OH, in which the metal's precursor changes", "Thermal ALD on Ir(100) from Ir(EtCp)(cod), in which the co-reactant changes", "Thermal ALD from Ir(EtCp)(cod) and CH3OH, in which the film or its face changes"], "conditions": "Ir(EtCp)(cod) at 10 Pa for 2 s, then CH3OH at 100 Pa for 10 s, each followed by 5 s in vacuum.", "method": {"slab": "The slab was cut from the crystal at rev-vdW-DF2's lattice (a = 3.859 Å), and is 7.7 Å thick, with its lowest 60% of atoms held. In rev-vdW-DF2 its surface energy is 22% above that of the lowest face that was tried, (111).", "dft": "Plane-wave PAW DFT in our DFT code. Each adsorbed fragment and each step was calculated alone on a slab about 11 to 14 Å wide. Learned potentials proposed poses and paths, and rev-vdW-DF2 gave the structures and the adsorbates' harmonic vibrations. r²SCAN+rVV10, optB88-vdW and RPBE are single points on those. optB88-vdW is close kin to rev-vdW-DF2, so their agreement shows little. RPBE has no dispersion, and can leave a molecule unbound on those structures, which acts as a false barrier to its landing, so its kinetics means little for bulky precursors.", "network": "The steps were listed by rule: the loss of each ligand, the scissions of small fragments, chosen transfers of H and of ligands, and the ways to volatile products. A step outside that list may be faster. A metal complex or silane that any of our cycles doses is taken only in the pose in which it lands, even where a step makes it on the face. Some have a form that is lower by 0.2 to about 2 eV, so such a step can be far too slow. A larger ligand breaks down only by the one or two routes that a rough search with the learned potential PET-MAD found easiest, and takes H in one order. That choice matters: for one Ru precursor, adding other cycles' carbon fragments cut the growth 7 to 600 times, and the precursor's own deposition thousands of times.", "rates": "Harmonic transition-state theory, on the adsorbates' own modes less a saddle's lowest, with those under 50 cm⁻¹ raised to that, and ideal gases with their full entropy. There's no tunnelling, and equivalent paths count once. Diffusion and a molecule's landing in its adsorbed state are assumed to have no barrier. An atom joins or leaves a solid, with no barrier, as a bare adatom. On a flat face a lone one usually lies well above the solid, so the last ligand may leave more easily at a real step or island. A metal atom can also do so with one of the face's O, as at a kink, and in a further run with one halogen. Either can give etching, which may or may not be real. Where DFT's layers of a compound film's own elements, or of Al or Zn, gather into islands, atoms also pass straight between those and the solids, which can speed etching as well as growth, though a step's values are a lone adatom's. Other atoms first have to leave theirs.", "simulation": "Our own mean-field rate equations, with 15 sites a nm² and nothing fitted to measurements, ran from the clean face for up to 100 cycles. Residues can go on building up for thousands, so even a growth that isn't marked as still changing may later fall, or stop. By-products never return, one with a metal, Si or B but no C or H leaves no faster than its vapour pressure in that functional allows (where it isn't also a reactant, and the calculated solids and 100 Pa of O2 can make it up; RPBE's is often many powers of ten above the others', and can give false etching), and the face keeps its structure. In a cycle, residues stay on top and block the face, and a solid that their chemical potentials favour is only noted. The precursor was also run by itself, on the steps that all its cycles on this face share, and once more with its metal's carbides, nitrides, oxides and phosphides free to grow and one atomic layer of the film within reach. Any carbon of its own can also become graphite, with no barrier, in a third such run, and in no other. In those three its own O, and its N except on a nitride, are crowded as its other fragments are. No other solid has a surface of its own, so the model can miss the growth of an oxide that ends a real window. The cycles ended sooner only where they repeated exactly, or were very slow to integrate. Any others are marked as still changing if their deposit varied by over 5% plus 0.005 atoms a nm² in the last 30, unless they swing. A swing's mean can depend on the time steps. Bare foreign adatoms that are under 1e-20 a site name no solid, unless the face also holds islands of them, or bare carbon chains.", "crowding": "A fragment's binding weakens as in DFT's layers of it, or of one with the same two or more atoms other than H, and steeply beyond the densest, which a small cell can make too sharp for a large ligand. Any other, and NH3, is raised by the layer's spreading pressure times its van der Waals footprint, and if it's volatile by at most its binding. Any attraction in DFT's layers is left out, unless single atoms gather into islands. A gas with a calculated vapour pressure counts as volatile above 1e-4 Pa, a sharp switch that can itself start or stop the growth. Only this cycle's own layers lend their curves, so another cycle on this face may crowd the same fragment differently. A molecule that may lie on top of the layer takes almost no room, so one that evaporates slowly can pile up past a layer. A metal complex's saddle is raised as its reactants are, and any other by the mean of its two sides. There are no hydrogen bonds between unlike species, so NH3 and H2O are hindered too much. In 5678 of our rev-vdW-DF2 calculations of a fragment or a saddle in a layer of another, made after this rule was chosen, the mean rise was 0.52 eV, and 0.80 eV by this rule, whose mean error was 0.50 eV (77% of the rises' mean size). 40% of those layers were of O, CO, Cl or F, and 75% on pure metals. A full layer can jam, since a step's products need their whole size in it, which can give a false lack of growth. Growth can be very sensitive to those sizes: making one residue 7% smaller cut one cycle's a hundredfold, and giving fragments that differ only in H their own sizes, in place of one, moved some onsets by over 200 K, in several functionals alike. The model also assumes that H crowds only H, that bare metal atoms crowd only each other, that a co-reactant's own O, N, halogen, Si, B, Al or Zn species crowd only each other (but for O beside a halide or oxide precursor), and that all the rest crowd each other. In DFT's layers those groups do crowd each other. The assumption stands in for a real layer's defects and for reactions on top of it, so the groups' amounts can add up to more than a real face holds. One further run has a single group. Where a layer was calculated in two cells, and its lone fragment binds more strongly in the wider one than in the narrower, that gain is left out, as is any smaller repulsion."}, "checks_against_measurements": ["This model missed our pass mark against published processes (70% of each outcome right, and temperatures within 50 K, better than guessing their median and 75% in order). So did an earlier version, whose cases guided its changes. It ran at its own doses, on flat faces, and is fitted to no case, but wasn't built blind to any. Growth counted, self-limited or not, at any temperature that the paper tried, unless one foreign solid stayed favoured. The figures are rev-vdW-DF2's. Its new cases are too few for a pass. Of 6 processes that grew the metal, it grew it in 3, but all of those are just old cases with one more dose. In 6 that grew an oxide or a nitride, it grew no metal, but nothing else either. For 7 precursors, its temperatures of decomposition were a mean 219 K from the published ones (42% of the absolute temperature; +162 K with its sign), or 120 K (23%; +40 K) if their carbon can become graphite, against 85 K for guessing their median. Many of the published ones are only upper bounds, and one is disputed. On the old cases, which are no test of the changes, it grew the metal in 19 of the 24 that did (RPBE in 4, and rev-vdW-DF2 in 2 if every adsorbate crowds every other), and wrongly in 3 of the 11 that didn't. It was off by 78 K (16%; +58 K) in 18 lowest reported temperatures of growth, against 47 K for guessing, and by 267 K (50%; +255 K) in 8 of decomposition, or 126 K (24%; +37 K) with graphite, against 86 K. Temperatures outside 50 to 650 °C count as those ends, and without graphite 9 of the 15 precursors didn't decompose below 650 °C. Most of the processes that grew the metal burn the ligands of Ru, Rh or Ir, and none confirms the model's growth from a chloride, or of a silicide or an aluminide.", "The model also missed our pass mark on published processes for Co, Cu, Ni, Pt, W and four nitrides, with no silicide or aluminide among them. They were listed beforehand, but the model was then changed after runs on closely related cycles, and a few weren't calculated. In rev-vdW-DF2 it grew the metal in 13 of 15 that did (7 if every adsorbate crowds every other, and 4 in RPBE), though two of those were only a Cu precursor's own decomposition. The count stayed at 13 until more of nitrogen's steps were added, which made it 14, but that came after these results had been seen, so the gain is no test. It grew the metal in just 2 of 12 more that had been set aside as poorer tests. It grew a conducting nitride in 2 of 10 that did, and only from 450 °C. Of 28 that gave an oxide, another nitride or nothing, it wrongly grew the conductor in 11 (4 with that crowding), and nothing in 14. With O₂ or O₃ as the only co-reactant, all 12 processes of Co, Cu, Ni and W really gave oxides, but it gave the metal in 7. It was off by a mean 122 K (23% of the absolute temperature; +89 K with its sign) in 11 lowest reported temperatures of growth, most of all on the nitrides, against 79 K for guessing their median. In 11 temperatures of decomposition, many only bounds and none on Cu or Ni, it was off by 264 K (51%; +264 K), or 135 K (26%; +84 K) with graphite, against 66 K. Those figures count as 650 °C the 2 that didn't grow below that, and the 7 that didn't decompose (1 with graphite).", "Against the tabulated enthalpies of 26 whole reactions of 12 precursors (halides, carbonyls and RuO₄), for each molecule of precursor, the mean absolute error was 1.57 eV (47% of the mean size) in rev-vdW-DF2, 1.59 (47%) in r²SCAN+rVV10, 1.94 (57%) in optB88-vdW and 1.76 (52%) in RPBE. Every one was too far uphill in every method, so the methods' spread doesn't show this error. VASP repeated three of them in all but RPBE, and was a further 0.05 to 0.36 eV uphill (2% to 13% of the error). In rev-vdW-DF2, 93 differences between them of over 0.3 eV (5.1 on average) were 15% off, and 95% had the right sign. So rev-vdW-DF2 missed our pass mark (0.5 eV and 15%). For 3 that burn two precursors' ligands, the mean absolute error was 5.53 eV (8.9% of the mean size) in rev-vdW-DF2, 4.46 (7.1%) in r²SCAN+rVV10, 5.67 (9.1%) in optB88-vdW and 4.88 (7.8%) in RPBE. So rev-vdW-DF2 missed our pass mark (the same).", "Against 15 barriers of small molecules on Ru, Rh, Ir and NiAl, derived from measurements (three are those of functionals that match molecular beams, one of them RPBE), the mean absolute error was 0.41 eV (46% of the mean size) in rev-vdW-DF2, 0.50 (55%) in r²SCAN+rVV10, 0.35 (39%) in optB88-vdW and 0.16 (18%) in RPBE. On average rev-vdW-DF2 put the 7 from the gas 0.56 eV (77%) too low, the 5 splittings on the surface 0.29 eV (31%) too low and the 3 recombinations 0.28 eV (22%) too high. In rev-vdW-DF2, 29 differences between them of over 0.2 eV (0.87 on average) were 58% off, and 86% had the right sign. So rev-vdW-DF2 missed our pass mark (0.2 eV and 25%, with differences under 50% off and 85% right in sign). RPBE met it. Trends between faces are barely tested. No measured case had a halogen, a precursor or a large ligand, or was on Mo or a silicide.", "Against 9 binding energies of H, O and small molecules on Ru, Rh and Ir, derived from measurements, the mean absolute error was 0.33 eV (29% of the mean size) in rev-vdW-DF2, 0.49 (43%) in r²SCAN+rVV10, 0.33 (29%) in optB88-vdW and 0.29 (25%) in RPBE. In rev-vdW-DF2, all of them were too strong. RPBE's error is mostly that of NH₃ and two alkanes, which it binds too weakly or not at all. In rev-vdW-DF2, 7 differences between them of over 0.2 eV (0.61 on average) were 25% off, and 100% had the right sign. So rev-vdW-DF2 missed our pass mark (0.2 eV and 25%, with differences under 50% off and 85% right in sign). Trends between faces are barely tested. No measured case had a halogen, a precursor or a large ligand, or was on Mo or a compound."], "this_network": {"fragments": 93, "steps": {"with a saddle": 118, "with no saddle on their lowest proposed path": 2, "with an estimated top": 5, "dropped, since a fragment of theirs falls apart by itself": 1, "left out for want of a value": 1}, "layers": 12, "left_out": ["C2H5* → CH3* + CH2*"]}, "how_steps_are_given": "Each functional's list is the reaction energy and the barrier (electronic, in eV), and log10 of the rate constant per second at 200, 300 and 400 °C. All are for the bare face, and count from reactants that lie apart, so crowding changes them. A rate is the constant times each reactant's coverage, and a landing's is for one site at its dose's pressure. The bonds and the prefactor are rev-vdW-DF2's, and the prefactor goes with the electronic barrier at 300 °C. The lists of fastest steps rank only scissions, chosen transfers and desorption, and not additions or most other reverse steps, which may be faster.", "cycle": {"simulation": "rev-vdW-DF2's at 400 °C", "outcome": "no growth of Ir, with solid C favoured", "route": "A closed route for one unit of film, which doesn't run at any useful rate. It's pieced together from the commonest steps in any of that simulation's cycles, with a preference for taking up a co-reactant and for ordinary by-products.", "net": {"reaction": "Ir(EtCp)(cod)(g) + 1/2 CH3OH(g) → Ir(s) + cod(g) + EtCpH(g) + 1/2 HCHO(g)", "electronic energy, and free energy at 200, 300 and 400 °C with each gas at 1 bar, in eV": {"rev-vdW-DF2": [0.48, -0.58, -0.79, -0.99], "r²SCAN+rVV10": [0.62, -0.44, -0.64, -0.85], "optB88-vdW": [0.39, -0.68, -0.88, -1.08], "RPBE": [0.1, -0.96, -1.17, -1.37]}, "agreement": "The functionals agree on the sign at 300 °C, where they differ by up to 0.53 eV, or 61% of its mean size.", "by_other_methods": {"about": "Enthalpy at 298 K, partly from measurement. The gases and the solid's free atoms are in each method, in Gaussians, with rev-vdW-DF2's vibrations. The atoms condense by their elements' measured enthalpies of sublimation (CRC Handbook, 2000), and a compound forms from its elements in rev-vdW-DF2. It has no spin–orbit coupling, whose lowering of a heavy atom would put deposition further downhill. No rate or simulation uses it. Against the tabulated enthalpies of 12 reductions of gaseous halides and oxides by H₂, the mean absolute error was 0.46 eV (20% of the mean size) in ωB97M-V, 0.55 (23%) in ωB97M(2) and 0.35 (15%) in CCSD(T). So ωB97M-V missed our pass mark (0.5 eV and 15%). On the 26 reactions by which the slabs' methods were checked, the mean absolute error was 0.72 eV (21% of the mean size) in ωB97M-V, 0.85 (25%) in ωB97M(2) and 0.32 (9.4%) in CCSD(T). On the 3 that burn ligands, the mean absolute error was 1.68 eV (2.7% of the mean size) in ωB97M-V, 1.68 (2.7%) in ωB97M(2) and 0.32 (2.1%) in CCSD(T) (on the 1 that gave a value). No scored case had Rh or Ir.", "enthalpy_at_25_°C_eV": {"CCSD(T)": 0.96, "ωB97M-V": 0.69, "ωB97M(2)": 1.59}}}, "doses": [{"dose": "Ir(EtCp)(cod)", "sum": "Ir(EtCp)(cod)(g) + 1/4 CCHCHCCCHCHC* → Ir(s) + cod(g) + EtCpH(g) + 2 C*", "steps": [{"step": "Ir(EtCp)(cod)(g) → Ir(EtCp)(cod)*", "rev-vdW-DF2": [-1.81, 0.0, 3.6, 3.6, 3.5], "r²SCAN+rVV10": [-2.23, 0.0, 3.6, 3.6, 3.5], "optB88-vdW": [-1.83, 0.0, 3.6, 3.6, 3.5], "RPBE": [0.14, 0.14, -3.3, -2.9, -2.7]}, {"step": "CCHCHCCCHCHC* → CHCHCCCHCHC* + C*", "times": "1/4", "rev-vdW-DF2": [-0.45, 1.45, -1.2, 1.4, 3.2], "r²SCAN+rVV10": [-0.53, 1.59, -2.7, 0.2, 2.2], "optB88-vdW": [-0.36, 1.48, -1.5, 1.2, 3.0], "RPBE": [-0.43, 1.39, -0.5, 2.0, 3.7], "bonds_at_the_saddle": "C–C 2.02 Å", "log10_prefactor": 14.2}, {"step": "CHCHCCCHCHC* → CCHCHCC* + C2H2*", "times": "1/4", "rev-vdW-DF2": [-0.05, 1.35, -0.7, 1.7, 3.4], "r²SCAN+rVV10": [-0.14, 1.39, -1.1, 1.4, 3.2], "optB88-vdW": [-0.06, 1.36, -0.9, 1.6, 3.3], "RPBE": [-0.1, 1.36, -0.9, 1.6, 3.3], "bonds_at_the_saddle": "C–C 2.02 Å", "log10_prefactor": 13.6}, {"step": "CCHCHCC* → CCHCHC* + C*", "times": "1/4", "rev-vdW-DF2": [-0.43, 1.38, -0.4, 2.0, 3.8], "r²SCAN+rVV10": [-0.5, 1.5, -1.7, 1.0, 2.9], "optB88-vdW": [-0.3, 1.49, -1.6, 1.1, 3.0], "RPBE": [-0.45, 1.35, -0.1, 2.3, 4.0], "bonds_at_the_saddle": "C–C 1.87 Å", "log10_prefactor": 14.2}, {"step": "CCHCHC* → 2 CHC*", "times": "1/4", "rev-vdW-DF2": [-0.29, 1.3, 0.1, 2.4, 4.0], "r²SCAN+rVV10": [-0.35, 1.35, -0.5, 1.9, 3.6], "optB88-vdW": [-0.3, 1.29, 0.2, 2.5, 4.1], "RPBE": [-0.27, 1.37, -0.6, 1.8, 3.5], "bonds_at_the_saddle": "C–C 2.00 Å", "log10_prefactor": 13.9}, {"step": "C2H2* → CHC* + H*", "times": "1/4", "rev-vdW-DF2": [0.21, 0.94, 4.5, 6.1, 7.2], "r²SCAN+rVV10": [0.11, 0.92, 4.7, 6.2, 7.3], "optB88-vdW": [0.27, 1.0, 3.9, 5.6, 6.8], "RPBE": [0.26, 0.98, 4.1, 5.7, 6.9], "bonds_at_the_saddle": "C–H 1.47 Å", "log10_prefactor": 14.3}, {"step": "CHC* → C2* + H*", "times": "3/4", "rev-vdW-DF2": [0.73, 1.34, 0.0, 2.3, 3.9], "r²SCAN+rVV10": [0.7, 1.37, -0.4, 2.0, 3.7], "optB88-vdW": [0.73, 1.35, -0.1, 2.2, 3.9], "RPBE": [0.8, 1.4, -0.7, 1.7, 3.4], "bonds_at_the_saddle": "C–H 1.58 Å", "log10_prefactor": 14.1}, {"step": "Ir(EtCp)(cod)* + H* → Ir(cod)* + EtCpH*", "note": "Its top isn't a converged saddle, but is held where a learned potential's was.", "rev-vdW-DF2": [-3.25, 8.5, 9.2, 9.7], "r²SCAN+rVV10": [-3.42, 0.39, 8.6, 9.3, 9.8], "optB88-vdW": [-3.25, 0.45, 8.0, 8.8, 9.3], "RPBE": [-2.63, 0.45, 8.1, 8.8, 9.4], "log10_prefactor": 12.8}, {"step": "Ir(cod)* → Ir* + cod*", "note": "Its lowest proposed path had no saddle. Any further barrier is the height of a pose on that path over the lowest one.", "rev-vdW-DF2": [0.47, 1.41, -1.2, 1.4, 3.2], "r²SCAN+rVV10": [0.44, 1.48, -1.9, 0.8, 2.7], "optB88-vdW": [0.5, 1.33, -0.4, 2.1, 3.8], "RPBE": [1.15, 1.71, -4.4, -1.3, 0.9], "log10_prefactor": 13.7}, {"step": "cod* → cod(g)", "rev-vdW-DF2": [2.84, 2.84, -11.4, -6.1, -2.4], "r²SCAN+rVV10": [3.3, 3.3, -16.3, -10.1, -5.8], "optB88-vdW": [2.72, 2.72, -10.1, -5.0, -1.5], "RPBE": [0.82, 0.82, 10.1, 11.7, 12.7], "log10_prefactor": 18.9}, {"step": "EtCpH* → EtCpH(g)", "rev-vdW-DF2": [3.14, 3.14, -13.9, -8.1, -4.1], "r²SCAN+rVV10": [3.57, 3.57, -18.4, -11.9, -7.3], "optB88-vdW": [3.03, 3.03, -12.7, -7.1, -3.2], "RPBE": [1.29, 1.29, 5.8, 8.2, 9.8], "log10_prefactor": 19.5}, {"step": "C2* → 2 C*", "times": "3/4", "rev-vdW-DF2": [-1.23, 1.16, 1.0, 3.1, 4.6], "r²SCAN+rVV10": [-1.4, 1.13, 1.4, 3.5, 4.9], "optB88-vdW": [-1.07, 1.14, 1.2, 3.3, 4.8], "RPBE": [-1.23, 1.15, 1.2, 3.3, 4.8], "bonds_at_the_saddle": "C–C 2.08 Å", "log10_prefactor": 13.4}, {"step": "Ir* → Ir(s)", "reaction_energy_eV": {"rev-vdW-DF2": -0.85, "r²SCAN+rVV10": -0.91, "optB88-vdW": -0.74, "RPBE": -0.7}}]}, {"dose": "CH3OH", "sum": "1/2 CH3OH(g) + 2 C* → 1/4 CCHCHCCCHCHC* + 1/2 HCHO(g)", "steps": [{"step": "CH3OH(g) → CH3OH*", "times": "1/2", "rev-vdW-DF2": [-0.76, 0.0, 5.2, 5.1, 5.1], "r²SCAN+rVV10": [-0.93, 0.0, 5.2, 5.1, 5.1], "optB88-vdW": [-0.78, 0.0, 5.2, 5.1, 5.1], "RPBE": [-0.13, 0.0, 2.6, 2.6, 2.7]}, {"step": "CH3OH* → CH3O* + H*", "times": "1/2", "rev-vdW-DF2": [-0.47, 0.49, 9.1, 9.7, 10.1], "r²SCAN+rVV10": [-0.6, 0.49, 9.1, 9.7, 10.1], "optB88-vdW": [-0.45, 8.5, 9.2, 9.7], "RPBE": [-0.26, 0.68, 7.1, 8.1, 8.7], "bonds_at_the_saddle": "O–H 1.28 Å", "log10_prefactor": 14.0}, {"step": "CH3O* → HCHO* + H*", "times": "1/2", "rev-vdW-DF2": [-0.38, 0.59, 8.1, 8.9, 9.5], "r²SCAN+rVV10": [0.61, 7.9, 8.8, 9.4], "optB88-vdW": [-0.21, 0.69, 7.1, 8.1, 8.8], "RPBE": [-0.15, 0.61, 7.9, 8.8, 9.4], "bonds_at_the_saddle": "C–H 1.44 Å", "log10_prefactor": 14.1}, {"step": "HCHO* → HCHO(g)", "times": "1/2", "rev-vdW-DF2": [1.48, 1.48, 1.8, 4.5, 6.4], "r²SCAN+rVV10": [1.83, 1.83, -1.9, 1.5, 3.8], "optB88-vdW": [1.37, 1.37, 3.0, 5.6, 7.3], "RPBE": [0.61, 0.61, 11.1, 12.2, 13.0], "log10_prefactor": 17.6}, {"step": "2 C* → C2*", "times": "3/4", "rev-vdW-DF2": [1.23, 2.39, -12.5, -8.1, -4.9], "r²SCAN+rVV10": [1.4, 2.52, -14.0, -9.3, -5.9], "optB88-vdW": [1.07, 2.22, -10.7, -6.5, -3.6], "RPBE": [1.23, 2.37, -12.3, -7.9, -4.8], "bonds_at_the_saddle": "C–C 2.08 Å", "log10_prefactor": 12.9}, {"step": "C2* + H* → CHC*", "times": "3/4", "rev-vdW-DF2": [-0.73, 0.61, 6.5, 7.7, 8.5], "r²SCAN+rVV10": [-0.7, 0.67, 5.8, 7.1, 8.0], "optB88-vdW": [-0.73, 0.62, 6.4, 7.6, 8.4], "RPBE": [-0.8, 0.6, 6.6, 7.7, 8.5], "bonds_at_the_saddle": "C–H 1.58 Å", "log10_prefactor": 13.0}, {"step": "CHC* + H* → C2H2*", "times": "1/4", "rev-vdW-DF2": [-0.21, 0.73, 5.1, 6.5, 7.4], "r²SCAN+rVV10": [-0.11, 0.81, 4.2, 5.8, 6.8], "optB88-vdW": [-0.27, 0.73, 5.1, 6.5, 7.4], "RPBE": [-0.26, 0.72, 5.2, 6.6, 7.5], "bonds_at_the_saddle": "C–H 1.47 Å", "log10_prefactor": 12.9}, {"step": "2 CHC* → CCHCHC*", "times": "1/4", "rev-vdW-DF2": [0.29, 1.6, -4.2, -1.2, 0.9], "r²SCAN+rVV10": [0.35, 1.71, -5.4, -2.2, 0.0], "optB88-vdW": [0.3, 1.59, -4.2, -1.2, 0.9], "RPBE": [0.27, 1.64, -4.6, -1.6, 0.6], "bonds_at_the_saddle": "C–C 2.00 Å", "log10_prefactor": 12.8}, {"step": "CCHCHC* + C* → CCHCHCC*", "times": "1/4", "rev-vdW-DF2": [0.43, 1.81, -6.1, -2.7, -0.4], "r²SCAN+rVV10": [0.5, 2.0, -8.0, -4.4, -1.7], "optB88-vdW": [0.3, 1.79, -5.9, -2.6, -0.2], "RPBE": [0.45, 1.8, -5.9, -2.6, -0.3], "bonds_at_the_saddle": "C–C 1.87 Å", "log10_prefactor": 13.2}, {"step": "CCHCHCC* + C2H2* → CHCHCCCHCHC*", "times": "1/4", "rev-vdW-DF2": [0.05, 1.4, -2.1, 0.5, 2.4], "r²SCAN+rVV10": [0.14, 1.52, -3.4, -0.5, 1.5], "optB88-vdW": [0.06, 1.42, -2.3, 0.4, 2.2], "RPBE": [0.1, 1.47, -2.8, 0.0, 1.9], "bonds_at_the_saddle": "C–C 2.02 Å", "log10_prefactor": 12.9}, {"step": "CHCHCCCHCHC* + C* → CCHCHCCCHCHC*", "times": "1/4", "rev-vdW-DF2": [0.45, 1.91, -7.0, -3.4, -0.9], "r²SCAN+rVV10": [0.53, 2.12, -9.2, -5.2, -2.5], "optB88-vdW": [0.36, 1.84, -6.2, -2.8, -0.4], "RPBE": [0.43, 1.82, -6.0, -2.6, -0.2], "bonds_at_the_saddle": "C–C 2.02 Å", "log10_prefactor": 13.4}]}]}, "competing_reactions": {"fastest_steps_of_each_reactant_and_ligand": {"Ir(EtCp)(cod)*": [{"step": "Ir(EtCp)(cod)* → Ir(cod)* + (EtCp)*", "note": "Its top is the highest of several saddles.", "rev-vdW-DF2": [-3.97, 0.15, 11.4, 11.6, 11.8], "r²SCAN+rVV10": [-4.26, 0.09, 12.0, 12.1, 12.2], "optB88-vdW": [-3.9, 0.2, 10.8, 11.1, 11.4], "RPBE": [-3.39, 0.26, 10.3, 10.7, 11.0], "bonds_at_the_saddle": "Ir–C 2.30 Å", "log10_prefactor": 12.9}, {"step": "Ir(EtCp)(cod)* → Ir(cyclo[C(CH2CH2)CHCHCHCH])(cod)* + H*", "rev-vdW-DF2": [-3.37, 8.7, 9.4, 9.9], "r²SCAN+rVV10": [-3.81, 9.9, 10.4, 10.7], "optB88-vdW": [-3.16, 0.68, 6.9, 7.9, 8.7], "RPBE": [-1.9, 0.83, 5.3, 6.6, 7.5], "bonds_at_the_saddle": "C–H 1.44 Å", "log10_prefactor": 13.9}, {"step": "Ir(EtCp)(cod)* → Ir(cyclo[CH2CH2CHCHCH2CHCHCH])(EtCp)* + H*", "rev-vdW-DF2": [-3.32, 8.4, 9.2, 9.8], "r²SCAN+rVV10": [-3.85, 0.46, 9.3, 9.9, 10.4], "optB88-vdW": [-3.06, 0.57, 8.2, 9.0, 9.6], "RPBE": [-1.67, 0.75, 6.3, 7.4, 8.2], "bonds_at_the_saddle": "C–H 1.41 Å", "log10_prefactor": 14.0}, {"step": "Ir(EtCp)(cod)* → Ir(EtCp)(cod)(g)", "rev-vdW-DF2": [1.81, 1.81, -0.9, 2.5, 4.7], "r²SCAN+rVV10": [2.23, 2.23, -5.4, -1.3, 1.6], "optB88-vdW": [1.83, 1.83, -1.1, 2.2, 4.5], "RPBE": [-0.14, 0.0, 13.0, 13.1, 13.1], "log10_prefactor": 18.3}], "CH3OH*": [{"step": "CH3OH* → CH3OH(g)", "rev-vdW-DF2": [0.76, 0.76, 8.8, 10.0, 10.9], "r²SCAN+rVV10": [0.93, 0.93, 6.9, 8.5, 9.5], "optB88-vdW": [0.78, 0.78, 8.5, 9.8, 10.7], "RPBE": [0.13, 0.13, 13.0, 13.1, 13.1], "log10_prefactor": 16.7}, {"step": "CH3OH* → CH3O* + H*", "values": "as above"}, {"step": "CH3OH* → CH2OH* + H*", "rev-vdW-DF2": [-0.49, 0.53, 7.7, 8.4, 8.9], "r²SCAN+rVV10": [-0.62, 0.48, 8.2, 8.8, 9.3], "optB88-vdW": [0.63, 6.6, 7.5, 8.1], "RPBE": [-0.27, 0.72, 5.6, 6.7, 7.5], "bonds_at_the_saddle": "C–H 1.38 Å", "log10_prefactor": 13.1}], "(EtCp)*": [{"step": "(EtCp)* → cyclo[C(CH2CH2)CHCHCHCH]* + H*", "rev-vdW-DF2": [-0.48, 0.44, 8.6, 9.1, 9.6], "r²SCAN+rVV10": [-0.63, 0.37, 9.4, 9.8, 10.1], "optB88-vdW": [-0.4, 0.55, 7.5, 8.2, 8.8], "RPBE": [-0.1, 0.78, 5.0, 6.2, 7.0], "bonds_at_the_saddle": "C–H 1.44 Å", "log10_prefactor": 13.0}], "cod*": [{"step": "cod* → cyclo[CH2CH2CHCHCH2CHCHCH]* + H*", "rev-vdW-DF2": [-0.71, 0.35, 9.4, 10.0, 10.4], "r²SCAN+rVV10": [-0.87, 0.33, 9.7, 10.2, 10.6], "optB88-vdW": [-0.64, 0.4, 8.9, 9.6, 10.0], "RPBE": [-0.58, 0.43, 8.6, 9.3, 9.8], "bonds_at_the_saddle": "C–H 1.18 Å", "log10_prefactor": 13.1}, {"step": "cod* → cyclo[CCH2CH2CHCHCH2CH2CH]* + H*", "rev-vdW-DF2": [-0.25, 0.53, 9.2, 9.9, 10.5], "r²SCAN+rVV10": [-0.43, 0.51, 9.4, 10.1, 10.6], "optB88-vdW": [-0.1, 0.6, 8.5, 9.3, 9.9], "RPBE": [-0.06, 0.6, 8.5, 9.4, 10.0], "bonds_at_the_saddle": "C–H 1.51 Å", "log10_prefactor": 14.6}, {"step": "cod* → cod(g)", "values": "as above"}]}, "the_precursor_alone": {"about": "One dose and purge of the precursor on the clean face at 400 °C, in rev-vdW-DF2's simulation.", "gases_given_off_less_taken_up_per_nm2": {"H2(g)": 8.3, "Ir(EtCp)(cod)(g)": -1.2}, "left_on_each_nm2": {"C*": 1.5, "CCHCHCC*": 1.0, "CCHCHCCCHCHC*": 0.79, "CHCCHCHC*": 0.51, "CCHCHC*": 0.43}, "one_of_its_routes": "Ir(EtCp)(cod)(g) → Ir(s) + CCHCHCCCHCHC* + CHCCHCHC* + 1/2 CCHCHC* + 13/2 H2(g)", "steps": [{"step": "Ir(EtCp)(cod)(g) → Ir(EtCp)(cod)*", "values": "as above"}, {"step": "Ir(EtCp)(cod)* → Ir(cod)* + (EtCp)*", "values": "as above"}, {"step": "Ir(cod)* → Ir(cyclo[CCH2CH2CHCHCH2CH2CH])* + H*", "rev-vdW-DF2": [-0.24, 0.55, 8.3, 9.1, 9.6], "r²SCAN+rVV10": [-0.46, 0.46, 9.3, 9.9, 10.3], "optB88-vdW": [-0.04, 0.7, 6.7, 7.7, 8.4], "RPBE": [0.33, 0.92, 4.4, 5.8, 6.8], "bonds_at_the_saddle": "C–H 1.43 Å", "log10_prefactor": 13.9}, {"step": "Ir(cyclo[CCH2CH2CHCHCH2CH2CH])* → Ir* + cyclo[CCH2CH2CHCHCH2CH2CH]*", "note": "In DFT further bonds parted beyond its top.", "rev-vdW-DF2": [0.47, 2.0, 3.9, 5.3], "r²SCAN+rVV10": [0.46, 1.11, 2.6, 4.5, 5.7], "optB88-vdW": [0.44, 1.26, 1.0, 3.1, 4.6], "RPBE": [0.76, 1.67, -3.3, -0.5, 1.6], "bonds_at_the_saddle": "Ir–C 2.31 Å", "log10_prefactor": 14.2}, {"step": "cyclo[CCH2CH2CHCHCH2CH2CH]* → cyclo[CCCH2CH2CHCHCH2CH2]* + H*", "rev-vdW-DF2": [-0.8, 0.12, 12.7, 12.8, 12.8], "r²SCAN+rVV10": [-0.87, 0.08, 13.0, 13.0, 13.1], "optB88-vdW": [-0.7, 0.16, 12.2, 12.4, 12.5], "RPBE": [-0.66, 0.16, 12.2, 12.3, 12.5], "bonds_at_the_saddle": "C–H 1.45 Å", "log10_prefactor": 13.8}, {"step": "cyclo[CCCH2CH2CHCHCH2CH2]* → cyclo[CCCH2CH2CCHCH2CH2]* + H*", "rev-vdW-DF2": [-0.44, 0.19, 11.9, 12.1, 12.3], "r²SCAN+rVV10": [-0.63, 0.16, 12.3, 12.4, 12.5], "optB88-vdW": [-0.42, 0.26, 11.2, 11.6, 11.8], "RPBE": [-0.45, 0.26, 11.2, 11.5, 11.8], "bonds_at_the_saddle": "C–H 1.53 Å", "log10_prefactor": 13.8}, {"step": "cyclo[CCCH2CH2CCHCH2CH2]* → cyclo[CCCH2CH2CCCH2CH2]* + H*", "rev-vdW-DF2": [-0.57, 0.11, 12.9, 12.9, 12.9], "r²SCAN+rVV10": [-0.53, 0.2, 11.9, 12.1, 12.2], "optB88-vdW": [-0.5, 0.18, 12.1, 12.2, 12.4], "RPBE": [-0.44, 0.22, 11.7, 11.9, 12.1], "bonds_at_the_saddle": "C–H 1.46 Å", "log10_prefactor": 13.9}, {"step": "cyclo[CCCH2CH2CCCH2CH2]* → cyclo[CCCH2CH2CCCH2CH]* + H*", "rev-vdW-DF2": [-0.18, 0.83, 6.0, 7.3, 8.2], "r²SCAN+rVV10": [-0.3, 0.66, 7.8, 8.8, 9.4], "optB88-vdW": [-0.1, 0.91, 5.2, 6.6, 7.6], "RPBE": [-0.09, 0.88, 5.4, 6.8, 7.8], "bonds_at_the_saddle": "C–H 1.55 Å", "log10_prefactor": 14.6}, {"step": "cyclo[CCCH2CH2CCCH2CH]* → cyclo[CCCH2CH2CCCHCH]* + H*", "rev-vdW-DF2": [-0.14, 1.13, 3.8, 5.6, 6.9], "r²SCAN+rVV10": [-0.26, 1.06, 4.6, 6.3, 7.5], "optB88-vdW": [-0.09, 3.3, 5.2, 6.6], "RPBE": [-0.09, 1.17, 3.4, 5.3, 6.6], "bonds_at_the_saddle": "C–H 1.55 Å", "log10_prefactor": 15.6}, {"step": "cyclo[CCCH2CH2CCCHCH]* → cyclo[CCCH2CHCCCHCH]* + H*", "rev-vdW-DF2": [-0.08, 0.92, 4.6, 6.1, 7.1], "r²SCAN+rVV10": [-0.2, 0.89, 4.9, 6.3, 7.3], "optB88-vdW": [0.0, 1.01, 3.6, 5.3, 6.4], "RPBE": [0.04, 1.05, 3.3, 5.0, 6.2], "bonds_at_the_saddle": "C–H 1.35 Å", "log10_prefactor": 14.2}, {"step": "(EtCp)* → cyclo[C(CH2CH2)CHCHCHCH]* + H*", "values": "as above"}, {"step": "cyclo[C(CH2CH2)CHCHCHCH]* → cyclo[C(CH2CH)CHCHCHCH]* + H*", "rev-vdW-DF2": [-0.5, 0.14, 12.5, 12.6, 12.6], "r²SCAN+rVV10": [-0.61, 0.08, 13.0, 13.1, 13.0], "optB88-vdW": [0.22, 11.6, 11.8, 12.0], "RPBE": [0.21, 11.7, 11.9, 12.1], "bonds_at_the_saddle": "C–H 1.50 Å", "log10_prefactor": 13.8}, {"step": "cyclo[CCCH2CHCCCHCH]* → CCH2CHCCCHCHC*", "rev-vdW-DF2": [-0.76, 1.25, 1.0, 3.2, 4.8], "r²SCAN+rVV10": [-0.9, 1.35, -0.1, 2.3, 4.0], "optB88-vdW": [-0.79, 1.19, 1.7, 3.8, 5.3], "RPBE": [-0.77, 1.22, 1.3, 3.5, 5.1], "bonds_at_the_saddle": "C–C 2.02 Å", "log10_prefactor": 14.2}, {"step": "cyclo[C(CH2CH)CHCHCHCH]* → cyclo[C(CH2C)CHCHCHCH]* + H*", "rev-vdW-DF2": [-0.14, 0.67, 7.3, 8.3, 9.1], "r²SCAN+rVV10": [-0.25, 0.63, 7.6, 8.6, 9.3], "optB88-vdW": [-0.1, 0.72, 6.7, 7.8, 8.7], "RPBE": [-0.1, 0.71, 6.8, 7.9, 8.7], "bonds_at_the_saddle": "C–H 1.41 Å", "log10_prefactor": 14.1}, {"step": "cyclo[C(CH2C)CHCHCHCH]* → CHCHCHCHCCH2C*", "rev-vdW-DF2": [0.38, 1.09, 1.7, 3.7, 5.1], "r²SCAN+rVV10": [0.2, 1.07, 1.9, 3.9, 5.2], "optB88-vdW": [0.49, 1.14, 1.2, 3.2, 4.7], "RPBE": [0.51, 1.13, 1.3, 3.3, 4.7], "bonds_at_the_saddle": "C–C 1.97 Å", "log10_prefactor": 13.3}, {"step": "CCH2CHCCCHCHC* → CCHCHCCCHCHC* + H*", "rev-vdW-DF2": [-0.18, 0.79, 6.2, 7.4, 8.3], "r²SCAN+rVV10": [-0.28, 0.78, 6.3, 7.5, 8.4], "optB88-vdW": [-0.1, 0.87, 5.3, 6.7, 7.7], "RPBE": [-0.06, 0.89, 5.1, 6.5, 7.5], "bonds_at_the_saddle": "C–H 1.47 Å", "log10_prefactor": 14.4}, {"step": "CHCHCHCHCCH2C* → CHCCHCHCCH2C* + H*", "rev-vdW-DF2": [-0.67, 0.13, 11.7, 11.9, 12.1], "r²SCAN+rVV10": [-0.7, 0.17, 11.3, 11.6, 11.7], "optB88-vdW": [-0.69, 0.12, 11.7, 11.9, 12.1], "RPBE": [-0.7, 0.09, 12.1, 12.2, 12.3], "bonds_at_the_saddle": "C–H 1.35 Å", "log10_prefactor": 13.0}, {"step": "CHCCHCHCCH2C* → CHCCHCHC* + CH2C*", "rev-vdW-DF2": [0.19, 1.16, 2.2, 4.3, 5.7], "r²SCAN+rVV10": [0.15, 1.24, 1.4, 3.6, 5.2], "optB88-vdW": [0.26, 1.11, 2.8, 4.7, 6.1], "RPBE": [0.14, 1.1, 2.9, 4.8, 6.2], "bonds_at_the_saddle": "C–C 2.50 Å", "log10_prefactor": 14.5}, {"step": "CH2C* → CHC* + H*", "rev-vdW-DF2": [-0.34, 9.7, 10.2, 10.6], "r²SCAN+rVV10": [-0.43, 0.37, 10.1, 10.6, 10.9], "optB88-vdW": [-0.3, 0.44, 9.3, 9.9, 10.4], "RPBE": [-0.23, 0.5, 8.7, 9.5, 10.0], "bonds_at_the_saddle": "C–H 1.44 Å", "log10_prefactor": 13.8}, {"step": "2 CHC* → CCHCHC*", "times": "1/2", "values": "as above"}, {"step": "2 H* → H2*, with no saddle by assumption", "times": "13/2", "note": "Many starts of H2* fell apart as they relaxed on the learned potential PET-MAD, so the simulation lets it split and rejoin with no saddle, beside any path that has one. DFT didn't test that.", "reaction_energy_eV": {"rev-vdW-DF2": 1.24, "r²SCAN+rVV10": 1.51, "optB88-vdW": 1.13, "RPBE": 1.04}}, {"step": "H2* → H2(g)", "times": "13/2", "rev-vdW-DF2": [0.05, 0.05, 11.7, 11.6, 11.6], "r²SCAN+rVV10": [0.07, 0.07, 11.5, 11.5, 11.4], "optB88-vdW": [0.06, 0.06, 11.5, 11.5, 11.5], "RPBE": [-0.03, 0.0, 12.6, 12.3, 12.2], "log10_prefactor": 12.1}, {"step": "Ir* → Ir(s)", "values": "as above"}]}, "by_thermodynamics": {"about": "Each reactant's most favourable overall reaction by itself or with the film, whatever its rate, among the calculated solids and this network's gases, by rev-vdW-DF2's free energy at 300 °C.", "Ir(EtCp)(cod)": {"reaction": "Ir(EtCp)(cod)(g) → Ir(s) + 39/4 C(s) + 21/4 CH4(g)", "electronic energy, and free energy at 200, 300 and 400 °C with each gas at 1 bar, in eV": {"rev-vdW-DF2": [-5.79, -8.85, -9.42, -9.96], "r²SCAN+rVV10": [-5.97, -9.03, -9.59, -10.14], "optB88-vdW": [-5.98, -9.04, -9.61, -10.15], "RPBE": [-5.19, -8.25, -8.82, -9.37]}, "agreement": "The functionals agree on the sign at 300 °C, where they differ by up to 0.79 eV, or 8% of its mean size."}, "CH3OH": {"reaction": "CH3OH(g) → 1/4 CO2(g) + 3/4 CH4(g) + 1/2 H2O(g)", "electronic energy, and free energy at 200, 300 and 400 °C with each gas at 1 bar, in eV": {"rev-vdW-DF2": [-0.68, -0.99, -1.04, -1.09], "r²SCAN+rVV10": [-0.7, -1.01, -1.06, -1.11], "optB88-vdW": [-0.68, -0.99, -1.04, -1.1], "RPBE": [-0.78, -1.09, -1.15, -1.2]}, "agreement": "The functionals agree on the sign at 300 °C, where they differ by up to 0.11 eV, or 10% of its mean size."}}, "decomposition_in_the_gas": {"method": "Single points in Gaussian bases in our DFT code, on PBE0-D3(BJ) structures, for the single steps that a search with the learned potential OrbMol-v2 found likeliest. Saddles have transition-state theory's rates, and bonds that break without one a ceiling, from rejoining at every collision. The rates are for 10 Pa of the vapour in 100 Pa of N2, and are forward ones alone, so less is lost where the products rejoin. Surfaces, chains and routes of several steps aren't counted, and can be far faster. Against 5 measured rates of silanes' and aluminium alkyls' eliminations at high pressure, the rates were off by a mean factor of 18.1 in ωB97M-V, 19.8 in PBE0-D3(BJ) and 86.0 in r²SCAN-D4. As free-energy barriers, in ωB97M-V, 8 differences between them of over 0.2 eV (0.68 on average) were 29% off, and 100% had the right sign. So ωB97M-V missed our pass mark (tenfold, with differences under 50% off and 85% right in sign). No transition metal's rate was checked, nor the slowing at low pressure. These rates aren't in the simulation.", "Ir(EtCp)(cod)": {"fastest_at_400_°C": "Ir(EtCp)(cod) → Ir(cyclo[C(CH2)CHCHCHCH])(cod) + CH3", "doubts": ["A cyclic diene can pass its hydrogens to the metal and on to another ligand, or lose them as H2, in several steps, which the total lacks."], "log10 of a ceiling on the calculated channels' forward rate per second at 200, 300 and 400 °C": {"ωB97M-V": [-18.6, -12.0, -7.3], "PBE0-D3(BJ)": [-16.9, -10.6, -6.1], "r²SCAN-D4": [-13.4, -7.7, -3.7], "ωB97M(2)": [-18.9, -12.2, -7.5]}}, "CH3OH": {"fastest_at_400_°C": "CH3OH → CH3 + OH", "log10 of a ceiling on the calculated channels' forward rate per second at 200, 300 and 400 °C": {"ωB97M-V": [-27.2, -20.1, -15.0], "PBE0-D3(BJ)": [-26.3, -19.3, -14.4], "r²SCAN-D4": [-24.5, -17.9, -13.2], "ωB97M(2)": [-27.5, -20.3, -15.2], "CCSD(T)": [-26.8, -19.7, -14.8]}}}}, "simulated_growth": {"about": "Simulated every 25 °C. Growth is the metal's atoms a nm² in the last cycle, and counts from 0.15. It's unlimited, as in chemical vapour deposition, if it's over 30 or if a dose of the precursor by itself still deposits over a quarter as much after 200 to 1,900 s of it, on the shared steps, which lack any traps or routes that this cycle's add. That deposit may then still be changing, by tenfold or more. What one reactant deposits otherwise is named at about that share, and etching is a net loss of the metal. Such rates assume an endless supply of gas. Self-limited growth needn't be saturated, since the cycle may clear the residues that stop a reactant by itself. A window is where growth is self-limited, the metal's share of the deposit is within 9 at.% of the film's, the precursor doesn't go on depositing with its residues, and no foreign solid is named. One is named only if it's favoured at the end of every dose (in unlimited growth, of the precursor's), among the elements and the incomplete set of compounds, nearly all binary, that were calculated. The face also has to hold over one atom a nm² of each of its foreign elements, even if only in whole ligands, so a solid may be favoured within a window too. Of several, the one that gains most for each of its atoms is named, though another may be more stable. All four functionals put every checked deposition from a halide, a carbonyl or RuO4 too far uphill, by about half of its enthalpy's mean size, so a lack of growth, or etching, may be false even where they agree.", "doubt": "The precursor's carbon has no sink in the model's main runs, so any that stays shuts the face, and limits the growth by assumption. A lack of deposition by the precursor alone, or a window's upper end, is therefore no sign that it's stable. In the other limit, if its carbon can also become graphite with no barrier, which may be too easy, the precursor alone first goes on depositing at 325 °C in rev-vdW-DF2. Only bare C atoms and chains become graphite, so any other fragments can jam the face, and delay that by over 100 K.", "rev-vdW-DF2": {"outcomes": {"50 to 650 °C": "no growth of Ir, with solid C favoured"}, "°C": [100, 150, 200, 250, 300, 350, 400], "Ir in a cycle": [0, 0, 0, 0, 0, 0, 0], "Ir from the precursor alone, with no sink for its carbon": [0, 0, 0, 0, 0, 0, 0], "Ir from the precursor alone, if its residues can form solids, and its carbon graphite, with no barrier": [0, 0, 0, 0, 0.019, 6.0, 58], "C left in broken ligands by its first dose": [20, 23, 23, 22, 22, 20, 17], "at_400_°C_where_the_cycles_give_no_growth": {"left_on_each_nm2": {"CCHCHCCCHCHC*": 2.5, "C*": 1.1, "CCHCHCC*": 0.32, "CCHCHC*": 0.061}, "most_limiting_step": "The face is still slowly filling with C, of which the doses remove less than they bring."}}, "r²SCAN+rVV10": {"outcomes": {"50 to 650 °C": "no growth of Ir, with solid C favoured"}, "°C": [100, 150, 200, 250, 300, 350, 400], "Ir in a cycle": [0, 0, 0, 0, 0, 0, 0], "Ir from the precursor alone, with no sink for its carbon": [0, 0, 0, 0, 0, 0, 0], "Ir from the precursor alone, if its residues can form solids, and its carbon graphite, with no barrier": [0, 0, 0, 0, 0, 0.46, 2.9], "C left in broken ligands by its first dose": [24, 25, 25, 25, 23, 22, 21], "at_400_°C_where_the_cycles_give_no_growth": {"left_on_each_nm2": {"CCHCHCCCHCHC*": 2.9, "C*": 0.36, "CCHCHCC*": 0.26, "CCHCHC*": 0.096}, "most_limiting_step": "The face is still slowly filling with C, of which the doses remove less than they bring."}}, "optB88-vdW": {"outcomes": {"50 to 650 °C": "no growth of Ir, with solid C favoured"}, "°C": [100, 150, 200, 250, 300, 350, 400], "Ir in a cycle": [0, 0, 0, 0, 0, 0, 0], "Ir from the precursor alone, with no sink for its carbon": [0, 0, 0, 0, 0, 0, 0], "Ir from the precursor alone, if its residues can form solids, and its carbon graphite, with no barrier": [0, 0, 0, 0, 0.026, 3.2, 56], "C left in broken ligands by its first dose": [19, 22, 22, 22, 22, 21, 20], "at_400_°C_where_the_cycles_give_no_growth": {"left_on_each_nm2": {"CCHCHCCCHCHC*": 3.2, "C*": 0.29, "CCHCHCC*": 0.063}, "most_limiting_step": "The face is still slowly filling with C, of which the doses remove less than they bring."}}, "RPBE": {"outcomes": {"50 to 650 °C": "no growth of Ir"}, "°C": [100, 150, 200, 250, 300, 350, 400], "Ir in a cycle": [0, 0, 0, 0, 0, 0, 0], "Ir from the precursor alone, with no sink for its carbon": [0, 0, 0, 0, 0, 0, 0], "Ir from the precursor alone, if its residues can form solids, and its carbon graphite, with no barrier": [0, 0, 0, 0, 0, 0, 0], "C left in broken ligands by its first dose": [0, 0, 0, 0, 0, 0, 0.0069], "at_400_°C_where_the_cycles_give_no_growth": {"left_on_each_nm2": {"C*": 0.6}, "most_limiting_step": "The face is still slowly filling with C, of which the doses remove less than they bring."}}, "rev-vdW-DF2, if every adsorbate crowds every other": {"50 to 650 °C": "no growth of Ir, with solid C favoured"}}, "one_simulated_cycle": {"about": "Cycle 100 of rev-vdW-DF2's simulation at 400 °C, on each nm². Only the largest amounts are given.", "doses": [{"dose": "Ir(EtCp)(cod)", "gases_given_off_less_taken_up": {}, "left_after_its_purge": {"CCHCHCCCHCHC*": 2.5, "C*": 1.1, "CCHCHCC*": 0.32, "CCHCHC*": 0.051}}, {"dose": "CH3OH", "gases_given_off_less_taken_up": {"H2(g)": 0.23, "CH3OH(g)": -0.18, "HCHO(g)": 0.12, "CO(g)": 0.055}, "left_after_its_purge": {"CCHCHCCCHCHC*": 2.5, "C*": 1.1, "CCHCHCC*": 0.32, "CCHCHC*": 0.061}}]}, "simulated_window_up_to_400_°C": {"rev-vdW-DF2": "none", "r²SCAN+rVV10": "none", "optB88-vdW": "none", "RPBE": "none", "agreement": "No functional has one.", "rev-vdW-DF2, if every adsorbate crowds every other": "none", "rev-vdW-DF2, if the steps whose tops weren't found have no barrier": "none"}}